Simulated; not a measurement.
{"formula": "KHf4CN4", "space_group": "R-3m", "property": "orbital make-up of the electronic states", "method": {"name": "r²SCAN, with Löwdin's projections of the states", "program": "our DFT code", "known_error": "In our tests on 61 crystals, our DFT code and VASP agreed within 0.05 eV on a centre and 1 point on a share nine times in ten, but another choice of orbitals often changes a share by 10 to 60% of itself, and typically moves a centre by 0.1 eV, or by 0.3 for an early metal's d and 0.7 for a metal's p."}, "notes": ["Our DFT code projects the states on free atoms' orbitals, made orthogonal by Löwdin's method, and our own script averages over energy, so counts and shares are approximate.", "A shell's centre is the mean energy of the middle 80% of its filled states, over all its element's atoms, and its marks are the means around their 10% and 90% points. Its count includes its share of the bonds, so a formally empty shell has one too.", "What a shell has below the lowest energy that is counted, as in the 2s bands of N, O and F, is left out, so its count can be short.", "Energies are from the Fermi level, and states are counted down to −12 eV, or −17 for K 3p. A shell may have gaps between its marks, so its centre is a mean and needn't be a level. Weight in a distant band can pull a mark far out, and the centre too.", "Densities of states are of both spins, and are converged to about 5%, except beside narrow peaks and in dips. Those at the Fermi level are averaged over about 0.1 eV, so beside a steep edge they take in its tail.", "The empty d shell of K isn't projected on, though those of Ca, Sr and Ba are. So the other atoms' figures take in part of that weight, and can read up to about a fifth higher than they would beside one of those three.", "The rest of the states lies in shells that aren't named, such as most elements' outer s, or in no orbital, as between the atoms. Most metals' empty p shells aren't projected on, so their neighbours' counts and shares take in part of that weight.", "These states are calculated without spin–orbit coupling, which would split Hf 5d."], "structure": {"cell": {"a": 3.248, "c": 43.108}, "sites": [["K", "3a", 0, 0, 0], ["Hf", "6c", 0, 0, 0.1967], ["Hf", "6c", 0, 0, 0.4055], ["C", "3b", 0, 0, 0.5], ["N", "6c", 0, 0, 0.1051], ["N", "6c", 0, 0, 0.2837]], "relaxed_in": "r²SCAN", "starting_structure": "a calculated one, made by putting other elements into a structure from the Materials Project or the Crystallography Open Database and relaxing it with the learned potential PET-OMat"}, "values": {"filled_shells": {"K 3p": {"electrons_per_atom": 6.0, "centre_eV": -15.54, "lower_mark_eV": -16.3, "upper_mark_eV": -14.7}, "Hf 5d": {"electrons_per_atom": 2.3, "centre_eV": -4.51, "lower_mark_eV": -7.3, "upper_mark_eV": -2.1}, "C 2p": {"electrons_per_atom": 3.4, "centre_eV": -3.81, "lower_mark_eV": -5.9, "upper_mark_eV": -2.3}, "N 2p": {"electrons_per_atom": 4.2, "centre_eV": -4.24, "lower_mark_eV": -6.2, "upper_mark_eV": -2.6}}, "states_at_the_fermi_level_per_eV_per_atom": 0.091, "mean_states_per_eV_per_atom_in_ranges_from_the_fermi_level": {"−1.5 to 0 eV": 0.067, "−0.3 to 0 eV": 0.089, "0 to 0.3 eV": 0.098, "0 to 1.5 eV": 0.19}, "shares_at_the_fermi_level_percent": {"Hf 5d": 69, "N 2p": 19, "C 2p": 8, "the rest": 4}, "states_at_the_fermi_level_per_eV_per_atom_of_its_element": {"Hf 5d": 0.16, "C 2p": 0.072, "N 2p": 0.043}}, "ground_state": {"method": "r²SCAN", "program": "our DFT code", "energy_above_hull_meV_per_atom": 6, "magnetic_order": "none"}, "notes_on_the_results": {"notes": ["Within 1.5 eV of the Fermi level the density of states, per eV and atom and averaged over about 0.1 eV, is highest (0.32) at +1.15 eV. Within 1.5 eV of the Fermi level it is lowest (0.015) at −1.45 eV."]}, "run_times": {"this_property": ["Our DFT code, r²SCAN single point with density of states (10 atoms, 13×13×13 k-mesh, 23×23×23 k-mesh for the density of states): 92 s on 16 vCPUs (Intel Xeon)."]}}